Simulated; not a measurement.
{"formula": "EuTa2O6", "space_group": "Pnma", "property": "a calculation that gave no result", "of": {"calculation": "magnetocrystalline anisotropy", "settings": {"functional": "r2SCAN", "self-consistent": true}}, "method": {"name": "magnetocrystalline anisotropy, for the crystal as relaxed in r²SCAN", "program": "dft"}, "notes": ["The remaining notes are on the crystal's structure and ground state.", "r²SCAN can make the volume of a compound of divalent Eu 5% too small.", "r²SCAN puts europium's filled 4f states too high, so the real gap may be much wider than r²SCAN's.", "The ground state's band edges weren't searched for again with spin–orbit coupling, so its gap with that may be too wide. The ground state's two gaps alone don't show whether spin–orbit coupling has inverted the bands.", "r²SCAN can choose the wrong magnetic order, or give one to a crystal that really has none."], "structure": {"cell": {"a": 11.095, "b": 7.63, "c": 5.518}, "sites": [["Eu", "4c", 0.0425, 0.25, 0.0431], ["Ta", "8d", 0.1417, 0.5038, 0.54], ["O", "4c", 0.1458, 0.25, 0.4612], ["O", "4c", 0.3732, 0.25, 0.1428], ["O", "8d", 0.0238, 0.5373, 0.2774], ["O", "8d", 0.2122, 0.0518, 0.8665]], "relaxed_in": "r²SCAN", "starting_structure": "a measured one from the Crystallography Open Database"}, "ground_state": {"method": "r²SCAN", "program": "dft", "energy_above_hull_meV_per_atom": 0, "magnetic_order": "antiferromagnetic"}, "notes_on_the_results": {"notes": ["The anisotropy is not settled, since the spins' response to spin–orbit coupling comes out unstable. An unstable response may be the method's fault, or the calculated collinear order may be no minimum."]}, "run_times": {"this_calculation": ["r²SCAN single point with force-theorem magnetic anisotropy, stopped by an error, 3 runs (36 atoms, 32 k-points, spin-polarised): 98 s to 5.0 min each on 16 vCPUs, summing to 8.9 min."]}}